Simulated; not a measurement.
{"title": "H₂O adding across the Si–N back bond (to *NH) of (*N)₂(*NH)Si(OH), on β-Si₃N₄(0001) with 6.0 OH and 6.0 NH per nm²", "sort": "addition across a back bond", "process": "chemical etching, by neutral molecules or atoms in a vacuum, with no ions, light or solvent", "equation": "(*N)₂(*NH)Si(OH) + H₂O(g) → (*N)₂Si(OH)₂···*NH₂", "notation": "A star marks an atom that is bound to the rest of the solid, a dot a dangling bond, and (g) one molecule or atom in the gas.", "surface": "β-Si₃N₄(0001) with 6.0 OH and 6.0 NH per nm².", "molecules": ["H₂O, water"], "series": [{"series": "A molecule breaks one of a surface atom's bonds (the proton's relay: none; the surface: β-Si₃N₄(0001) with 6.0 OH and 6.0 NH per nm²; the site: 1; the bond: to *NH (a back bond); the atom's end groups: (OH); the atom's bonds to the solid: 3)", "what_changes": "the etchant", "here": "H₂O"}, {"series": "A molecule breaks one of a surface atom's bonds (the etchant: H₂O; the surface: β-Si₃N₄(0001) with 6.0 OH and 6.0 NH per nm²; the site: 1; the bond: to *NH (a back bond); the atom's end groups: (OH); the atom's bonds to the solid: 3)", "what_changes": "the proton's relay", "here": "none"}, {"series": "A molecule breaks one of a surface atom's bonds (the etchant: H₂O; the proton's relay: none; the surface: β-Si₃N₄(0001) with 6.0 OH and 6.0 NH per nm²; the site: 1; the atom's end groups: (OH); the atom's bonds to the solid: 3; the kind of bond: one to the solid)", "what_changes": "the bond", "here": "to *NH (a back bond)"}, {"series": "A molecule breaks one of a surface atom's bonds (the etchant: H₂O; the proton's relay: none; the surface: β-Si₃N₄(0001) with 6.0 OH and 6.0 NH per nm²; the site: 1; the bond: to *NH (a back bond); the atom's bonds to the solid: 3)", "what_changes": "the atom's end groups", "here": "(OH)"}, {"series": "A molecule breaks one of a surface atom's bonds (the etchant: H₂O; the proton's relay: none; the atom's end groups: (OH); the atom's bonds to the solid: 3; the kind of bond: one to the solid)", "what_changes": "the surface and its site, and where an atom has unlike bonds the one that breaks", "here": "β-Si₃N₄(0001) with 6.0 OH and 6.0 NH per nm²; site 1; (*N)₂(*NH)Si(OH); bond to *NH (a back bond)"}, {"series": "A molecule breaks one of a surface atom's bonds (the etchant: H₂O; the proton's relay: none; the surface: β-Si₃N₄(0001) with 6.0 OH and 6.0 NH per nm²; the site: 1; the atom's end groups at first: (OH); the kind of bond: one to the solid; the earlier steps' gas: H₂O)", "what_changes": "the number of earlier steps on that atom, and where an atom has unlike bonds the one that breaks", "here": "0, (*N)₂(*NH)Si(OH), bond to *NH (a back bond)"}], "method": {"slab": "The slab was cut from the bulk crystal, with five atomic planes. Its lowest layers are held at the bulk's places, and their cut bonds are capped with H. Its top was annealed with the learned potential PET-MAD-S 1.6, and r²SCAN+rVV10 then chose among several forms. For this record DFT relaxed all but the 60 held atoms of the slab's 150 (Si₄₅N₆₀H₃₆O₉), in a periodic cell of 13.16 by 13.16 Å at 120° (1.50 nm²) that is 25 Å high. The cell's sides and the held atoms' places were set beforehand, with our DFT code, another plane-wave PAW code.", "dft": "Plane-wave PAW DFT in VASP 6.6.1, with a cutoff of 500 eV, the Γ point alone, Gaussian smearing of 0.01 eV and a dipole correction. Each gas is one molecule in a box, at the same cutoff. The PAW datasets are VASP's H_GW, N_GW_new, O_GW_new and Si, whose projectors are applied in real space on slabs. Structures were converged on r²SCAN+rVV10's own forces, to 0.03 eV/Å unless a doubt says otherwise, by our optimiser, in which a learned potential only chooses the next point. Each energy is then a single point from a fresh start, with its total moment held at a whole number. Where a closed shell on a slab had orbitals that polarise easily, or a narrow gap, a start with opposed moments was tried too, and a triplet if that won, if the gap was narrow or, in r²SCAN+rVV10, if one atom had filled and empty levels close together. A molecule with a small gap was tried at other total moments. Other methods began from r²SCAN+rVV10's moments, and on a slab kept an open shell's total. The lowest state is given, and that search can miss a lower one. The values in HSE06-D3(BJ), rev-vdW-DF2 and RPBE are such single points on r²SCAN+rVV10's structures, and not those methods' own minima or saddles. RPBE has no dispersion term, so can put a state that dispersion binds, as it does a large adsorbed molecule, far too high. Short launches in RPBE start each run, seed its spins, and print the charges of r²SCAN+rVV10's orbitals, which they then hold still. Their energies and forces, of which VASP can warn, aren't used. HSE06's exact exchange is on VASP's coarser grid (PRECFOCK = Fast), which by an estimate puts about 1% of such cases off by 0.02 to 0.05 eV, or over 10% of a small value.", "search": "Paths were searched with the potential PET-MAD (PET-MAD-S 1.6, learned from r²SCAN without spin), with D3(BJ) added. From 1 choice of reacting atoms it relaxed 179 poses with the bonds half made, tried to climb from 26 of them to saddles, and drove the bonds from 42 other starts, and found 1 path. One of the lowest paths was then tried in DFT. Each saddle has a negative curvature in DFT, and was followed down on both sides. A lower path, or another reaction altogether, may exist. Any barrier between the gas and the path's start wasn't searched for in DFT. Beside those counts, a second search from 40 new starts, with another learned potential, offered DFT no further path. The lowest product was also sought by a second search, from new starts.", "clusters": "A value “on a cluster” is the slab's in HSE06-D3(BJ), plus the named method's less HSE06-D3(BJ)'s on H11N3O2Si2, which is cut from each structure around the reacting atoms, with H on its 7 cut bonds. A gas is its own cluster. Those runs are PySCF's, all-electron and scalar-relativistic (X2C), with density fitting and no counterpoise correction. The functionals are in x2c-TZVPPall with added diffuse functions, and the VV10 and rVV10 terms are evaluated on densities that were converged without them. CCSD(T) is on restricted Hartree–Fock orbitals in x2c-TZVPPall, with a frozen core, and without the empty natural orbitals that MP2 and HSE06 hardly fill. MP2 adds those orbitals and the step to x2c-QZVPPall with diffuse functions, without extrapolating. Whatever the cluster leaves out, such as most of a molecule's binding by dispersion, stays the hybrid's. As a test of the cut, the change from r²SCAN+rVV10 to HSE06-D3(BJ) in the barrier differs by 0.00 eV between cluster and slab, or 0% of that value. In six steps of deposition, ωB97M-V's values on a cluster lay a mean 0.07 eV (6%) from its values on the whole slab in our DFT code, mostly binding more, and 0.19 eV (25%) for one adsorption.", "zero_point_terms": "They are harmonic, from the vibrations of 11 atoms at and around the reacting bonds, with all the others held. DFT's are from central differences of 0.03 Å, which soften the turning of an X–H, so that a free H₂'s or HF's reads up to about 200i cm⁻¹. "}, "known_errors": ["Where 17 saddles from the same search were set against experiments, mostly for small molecules on silicon and metals, r²SCAN+rVV10's energy from the gas was off by 0.38 eV on average (70% of their mean size), and too low in 16. Against seven measured activation energies of eliminations from silanes, halodisilanes and germanes in the gas, r²SCAN+rVV10 with zero-point terms was off by 0.18 eV on average (8%), and missed our mark on the changes between like reactions (0.28 eV off, or about 100% of their mean size). On those molecules ωB97M-V (7%) and CCSD(T) (5%) met our marks. The highest step of one atom's removal didn't predict the measured activation energies of eight whole etches of Si and SiO₂, and missed our mark. Three of those, all by halogens or their atoms, had a stage for which no path to a stable product was found, and the other five were off by 0.8 eV on average (about 80%). These checks, and any counts of repeated searches, are from calculations in our DFT code, another code. The quickest 26 of 28 steps that were searched afresh in both codes had the same sort of outcome, though in one a search found only a part of the path. Their r²SCAN+rVV10 barriers and other energies differed by a mean 0.018 eV (under 2%), and by at most 0.05 eV but for two reaction energies (0.13 and 0.28 eV), whose searches probably found different products. The other 2 weren't compared.", "In a random 44 steps with a whole barrier, a harder search from another seed moved that by a mean 0.04 eV (3%), and lowered no highest saddle by over 0.05 eV, but in two it found only a barrier 0.3 or 0.5 eV (5 or 48%) higher. Of eight with a partial or stray path, it lowered one by 1.05 eV (75% of those barriers' mean). Of 11 with no barrier, it gave a saddle in one. ", "Energies are electronic ones, extrapolated to no smearing, with no zero-point, thermal or entropy terms and no spin–orbit coupling. They hold for this slab and coverage, and the slab's size wasn't varied for this case."], "reacting_bonds": {"mechanism_searched": "The reacting Si atom gains OH, and its N gains H. The learned potential found no product in which those two stay apart, so they may keep a dative bond (···).", "site_and_mechanism": "directly", "bonds_to_form": ["Si85–O151", "N99–H152"], "bonds_to_break": ["O151–H152"], "bonds_free_to_break_or_stay": ["Si85–N99"]}, "outcome": "One saddle was found on the path.", "values": [{"quantity": "barrier", "definition": "The energy of the saddle less that of the path's start.", "eV": {"r²SCAN+rVV10": 2.0, "CCSD(T) on a cluster": 2.16, "HSE06-D3(BJ)": 2.08, "rev-vdW-DF2": 1.94, "RPBE": 2.28, "ωB97M-V on a cluster": 2.1}, "agreement": "The slab's 3 methods with dispersion span 0.14 eV, or 7% of r²SCAN+rVV10's value.", "zero_point_term_to_add_eV": {"r²SCAN+rVV10": -0.04}}, {"quantity": "saddle's energy from the gas", "definition": "The energy of the saddle less that of the reactants apart. It's negative where the saddle lies below the gas's level.", "eV": {"r²SCAN+rVV10": 1.37, "CCSD(T) on a cluster": 1.62, "HSE06-D3(BJ)": 1.5, "rev-vdW-DF2": 1.36, "RPBE": 2.05, "ωB97M-V on a cluster": 1.54}, "agreement": "The slab's 3 methods with dispersion agree on the sign, and span 0.14 eV, or 10% of r²SCAN+rVV10's value. RPBE, without dispersion, has the same sign as r²SCAN+rVV10.", "zero_point_term_to_add_eV": {"r²SCAN+rVV10": 0.06}}, {"quantity": "reverse barrier", "definition": "The energy of the saddle less that of the path's end.", "eV": {"r²SCAN+rVV10": 0.48, "CCSD(T) on a cluster": 0.59, "HSE06-D3(BJ)": 0.48, "rev-vdW-DF2": 0.45, "RPBE": 0.4, "ωB97M-V on a cluster": 0.55}, "agreement": "The slab's 3 methods with dispersion span 0.03 eV, or 6% of r²SCAN+rVV10's value.", "zero_point_term_to_add_eV": {"r²SCAN+rVV10": -0.1}}, {"quantity": "adsorption energy", "definition": "The energy of the path's start less that of the reactants apart. It's negative where the gas binds, before it reacts. Only places near the reacting sites were searched.", "eV": {"r²SCAN+rVV10": -0.64, "CCSD(T) on a cluster": -0.54, "HSE06-D3(BJ)": -0.58, "rev-vdW-DF2": -0.58, "RPBE": -0.23, "ωB97M-V on a cluster": -0.56}, "agreement": "The slab's 3 methods with dispersion agree on the sign, and span 0.06 eV, or 9% of r²SCAN+rVV10's value. RPBE, without dispersion, has the same sign as r²SCAN+rVV10.", "zero_point_term_to_add_eV": {"r²SCAN+rVV10": 0.1}}, {"quantity": "reaction energy", "definition": "The energy of the path's end less that of the reactants apart. It's negative where the step releases energy. The product is the minimum in which this path ends, and may not be the lowest.", "eV": {"r²SCAN+rVV10": 0.89, "CCSD(T) on a cluster": 1.03, "HSE06-D3(BJ)": 1.02, "rev-vdW-DF2": 0.91, "RPBE": 1.66, "ωB97M-V on a cluster": 0.99}, "agreement": "The slab's 3 methods with dispersion agree on the sign, and span 0.13 eV, or 15% of r²SCAN+rVV10's value. RPBE, without dispersion, has the same sign as r²SCAN+rVV10.", "zero_point_term_to_add_eV": {"r²SCAN+rVV10": 0.16}}], "rate_constants": {"about": "log₁₀ of rates in s⁻¹ over one saddle at one site, by harmonic transition-state theory. Each takes its method's energies, and r²SCAN+rVV10's quantum vibrations of the atoms that the zero-point terms cover, with those under 50 cm⁻¹ raised to that. The spread is that of the methods with dispersion. It isn't the whole error, since tunnelling, other paths, anharmonic motion and the other atoms' entropy are left out. None is given where a barrier is too low for the theory, or from a molecule that the method binds by under 3kT. They haven't been checked against measurements, and aren't rates of growth or etching.", "tables": [{"of": "From the gas over the saddle. It's for a free site and an ideal gas at 1 Torr, and holds while adsorbed molecules mostly desorb again. None is given where they would mostly fill the site.", "rates": [{"celsius": 25, "log10_per_second": {"r²SCAN+rVV10": -21.7, "CCSD(T) on a cluster": -26.0, "HSE06-D3(BJ)": -24.0, "rev-vdW-DF2": -21.6, "RPBE": -33.3, "ωB97M-V on a cluster": -24.7}, "spread_in_decades": 4.4}, {"celsius": 250, "log10_per_second": {"r²SCAN+rVV10": -11.6, "CCSD(T) on a cluster": -14.0, "HSE06-D3(BJ)": -12.9, "rev-vdW-DF2": -11.5, "RPBE": -18.2, "ωB97M-V on a cluster": -13.3}, "spread_in_decades": 2.5}, {"celsius": 600, "log10_per_second": {"r²SCAN+rVV10": -6.0, "CCSD(T) on a cluster": -7.5, "HSE06-D3(BJ)": -6.8, "rev-vdW-DF2": -6.0, "RPBE": -10.0, "ωB97M-V on a cluster": -7.1}, "spread_in_decades": 1.5}]}, {"of": "From the path's start over the saddle. The molecule can desorb instead, so this doesn't rank gases by how readily they react.", "rates": [{"celsius": 25, "log10_per_second": {"r²SCAN+rVV10": -20.8, "CCSD(T) on a cluster": -23.5, "HSE06-D3(BJ)": -22.0, "rev-vdW-DF2": -19.7, "RPBE": -25.5, "ωB97M-V on a cluster": -22.5}, "spread_in_decades": 3.8}, {"celsius": 250, "log10_per_second": {"r²SCAN+rVV10": -6.5, "CCSD(T) on a cluster": -8.1, "HSE06-D3(BJ)": -7.3, "rev-vdW-DF2": -5.9, "RPBE": null, "ωB97M-V on a cluster": -7.5}, "spread_in_decades": 2.2}, {"celsius": 600, "log10_per_second": {"r²SCAN+rVV10": 1.0, "CCSD(T) on a cluster": 0.1, "HSE06-D3(BJ)": 0.6, "rev-vdW-DF2": 1.4, "RPBE": null, "ωB97M-V on a cluster": 0.4}, "spread_in_decades": 1.3}]}, {"of": "Backwards from the path's end over the saddle.", "rates": [{"celsius": 25, "log10_per_second": {"r²SCAN+rVV10": 6.5, "CCSD(T) on a cluster": 4.6, "HSE06-D3(BJ)": 6.5, "rev-vdW-DF2": 6.9, "RPBE": 7.9, "ωB97M-V on a cluster": 5.3}, "spread_in_decades": 2.3}, {"celsius": 250, "log10_per_second": {"r²SCAN+rVV10": 9.5, "CCSD(T) on a cluster": 8.4, "HSE06-D3(BJ)": 9.5, "rev-vdW-DF2": 9.7, "RPBE": 10.3, "ωB97M-V on a cluster": 8.8}, "spread_in_decades": 1.3}, {"celsius": 600, "log10_per_second": {"r²SCAN+rVV10": 11.1, "CCSD(T) on a cluster": 10.5, "HSE06-D3(BJ)": 11.1, "rev-vdW-DF2": 11.3, "RPBE": 11.6, "ωB97M-V on a cluster": 10.7}, "spread_in_decades": 0.8}]}]}, "notes": ["A separate search over sites and conformers found no product of this equation alone that lies more than 0.05 eV below this path's."], "states": {"about": "All of these are r²SCAN+rVV10's, unless a key names another method. An atom's number is its place in the cell, and a bonded neighbour is any atom within about 1.3 times the sum of the covalent radii, which at a saddle can be a mere contact. Energies count from the surface before the step, with any arriving gas far away. An imaginary wavenumber is from DFT's curvature along a direction that the optimiser's model gave, so its size is roughly a lower limit. Stiff vibrations are the harmonic ones above 1300 cm⁻¹, of the atoms around the reacting bonds alone. A slab's gap and edges are those of the whole thin slab at its k-points, surface states and underside included, so they aren't the material's own. Where a molecule has no bound empty level, its LUMO is a state of its box. The dipole is the whole cell's, and is positive where its positive end is on top. Bader's charges are from VASP's smooth valence density, in basins that critic2 found, and in tests lay up to 0.23 e from those of our DFT code (about 6% of Si's, and 10% of H's). ", "in_order": [{"state": "the surface before the step", "is": "a minimum", "lengths_Å": {"Si85–N99": 1.72}, "stiff_vibrations_per_cm": [3405, 3608], "bonded_neighbours_Å": {"Si85": "O133 1.63, N99 1.72, N94 1.72, N79 1.74", "N99": "H132 1.02, Si85 1.72, Si72 1.72"}, "bader_charges_e": {"Si85": 3.13, "N99": -2.0}, "gap_eV": {"r²SCAN+rVV10": 4.63, "HSE06-D3(BJ)": 5.02}, "band_edges_from_the_vacuum_eV": {"r²SCAN+rVV10": {"highest_filled": -6.62, "lowest_empty": -1.99}, "HSE06-D3(BJ)": {"highest_filled": -7.26, "lowest_empty": -2.24}}, "dipole_e_Å": -1.22, "angles_deg": {"Si85–N99–Si72": 127}}, {"state": "the arriving gas", "is": "a molecule of H₂O", "lengths_Å": {"O151–H152": 0.96}, "stiff_vibrations_per_cm": [1629, 3778, 3882], "bonded_neighbours_Å": {"O151": "H152 0.96, H153 0.96", "H152": "O151 0.96"}, "bader_charges_e": {"O151": -1.25, "H152": 0.62}, "homo_lumo_gap_eV": {"r²SCAN+rVV10": 7.19, "HSE06-D3(BJ)": 7.95}}, {"state": "the path's start", "is": "a minimum", "energy_eV": -0.64, "lengths_Å": {"Si85–O151": 3.65, "N99–H152": 4.09, "O151–H152": 0.98, "Si85–N99": 1.7}, "stiff_vibrations_per_cm": [1631, 3381, 3461, 3490, 3824], "bonded_neighbours_Å": {"Si85": "O133 1.63, N99 1.70, N94 1.72, N79 1.74", "N99": "H132 1.02, Si85 1.70, Si72 1.71", "O151": "H153 0.96, H152 0.98", "H152": "O151 0.98"}, "bader_charges_e": {"Si85": 3.14, "N99": -2.01, "O151": -1.33, "H152": 0.69, "sum over the atoms from the gas": 0.02}, "gap_eV": {"r²SCAN+rVV10": 4.64, "HSE06-D3(BJ)": 5.04}, "dipole_e_Å": -0.71}, {"state": "the saddle", "is": "a saddle", "energy_eV": 1.37, "lengths_Å": {"Si85–O151": 2.27, "N99–H152": 1.06, "O151–H152": 1.52, "Si85–N99": 1.85}, "angles_deg": {"H152–O151–Si85": 65, "N99–Si85–O151": 70, "O151–H152–N99": 135, "Si85–N99–H152": 89}, "imaginary_wavenumber_per_cm": 304, "stiff_vibrations_per_cm": [1553, 2748, 3289, 3608, 3777], "bonded_neighbours_Å": {"Si85": "O133 1.66, O151 2.27, N94 1.75, N79 1.76, N99 1.85", "N99": "H132 1.03, H152 1.06, Si72 1.78, Si85 1.85", "O151": "H153 0.96, Si85 2.27", "H152": "N99 1.06"}, "bader_charges_e": {"Si85": 3.1, "N99": -1.87, "O151": -1.36, "H152": 0.56, "sum over the atoms from the gas": -0.19}, "gap_eV": {"r²SCAN+rVV10": 4.63, "HSE06-D3(BJ)": 5.01}, "dipole_e_Å": -1.22}, {"state": "the path's end", "is": "a minimum", "energy_eV": 0.89, "lengths_Å": {"Si85–O151": 1.77, "N99–H152": 1.03, "O151–H152": 2.0, "Si85–N99": 1.9}, "stiff_vibrations_per_cm": [1635, 3292, 3302, 3565, 3828], "bonded_neighbours_Å": {"Si85": "O133 1.71, O151 1.77, N79 1.80, N94 1.84, N99 1.90", "N99": "H132 1.02, H152 1.03, Si72 1.78, Si85 1.90", "O151": "H153 0.97, Si85 1.77", "H152": "N99 1.03"}, "bader_charges_e": {"Si85": 3.15, "N99": -1.79, "O151": -1.47, "H152": 0.52, "sum over the atoms from the gas": -0.32}, "gap_eV": {"r²SCAN+rVV10": 4.61, "HSE06-D3(BJ)": 5.02}, "dipole_e_Å": -1.08}]}, "structures": {"about": "Positions in Å of the reacting groups and the atoms that hold them, with the vacuum along +z. The minima and saddles are r²SCAN+rVV10's. The slab is periodic in its plane, so two bonded atoms may be printed a cell apart.", "the path's start": "Si72 -1.15 2.39 11.58; N79 1.98 1.40 11.54; Si85 1.56 2.22 13.02; N94 2.20 3.81 13.11; N99 -0.14 2.38 12.95; H132 -0.54 2.89 13.74; O133 2.14 1.44 14.32; O151 0.20 0.01 15.59; H152 0.28 -0.93 15.32; H153 0.17 0.01 16.55", "the saddle": "Si72 -1.20 2.44 11.51; N79 1.91 1.35 11.60; Si85 1.60 2.11 13.15; N94 2.18 3.77 13.11; N99 -0.19 2.54 12.97; H132 -0.45 3.35 13.55; O133 2.62 1.53 14.33; O151 0.34 0.67 14.37; H152 -0.44 1.68 13.55; H153 0.61 -0.22 14.11", "the path's end": "Si72 -1.22 2.45 11.50; N79 1.89 1.34 11.62; Si85 1.47 1.99 13.25; N94 2.12 3.71 13.12; N99 -0.30 2.66 13.02; H132 -0.41 3.62 13.36; O133 2.67 1.60 14.40; O151 0.49 0.70 13.94; H152 -0.87 2.14 13.68; H153 1.01 -0.12 13.92"}, "notes_on_the_results": {"doubts": ["The crystal's own narrow channels run straight through the slab, to its held back. Its lowest empty level lies at its back."]}, "run_times": ["search for the lowest product with the learned potential PET-MAD and D3(BJ), 2 runs (153 atoms): 700 to 926 s each on 16 vCPUs (AMD EPYC).", "search for the step's paths with the learned potential PET-MAD and D3(BJ) (153 atoms): 13,782 s on 16 vCPUs (AMD EPYC).", "starts for a second search with the learned potential PET-MAD and D3(BJ) (153 atoms): 796 s on 8 vCPUs (AMD EPYC).", "searches for saddles and their ends with a learned potential, and not DFT (153 atoms): 70 s on one shared H100.", "first guesses at the step's saddles with the learned potential PET-MAD and D3(BJ) (153 atoms): 757 s on 16 vCPUs (AMD EPYC).", "relaxations with a learned potential, and not DFT (153 atoms): 55 s on one shared H100.", "checks of the proposed structures with the learned potential PET-MAD and D3(BJ) (153 atoms): 28 s on 8 vCPUs (AMD EPYC).", "single points of a molecule or a capped cluster in HSE06-D3(BJ), ωB97M-V, r²SCAN+rVV10, in a triple-zeta basis, in PySCF, 5 runs (3 to 18 atoms): 12 to 127 s each on 8 vCPUs (AMD EPYC).", "CCSD(T) of a molecule or a capped cluster in a triple-zeta basis, with MP2 in a quadruple-zeta one, in PySCF, 2 runs (3 to 15 atoms): 6 to 250 s each on 8 vCPUs (AMD EPYC).", "CCSD(T) of a molecule or a capped cluster in a triple-zeta basis, with MP2 in a quadruple-zeta one, in PySCF, 3 runs (18 atoms): 223 to 260 s each on 16 vCPUs (Intel Xeon)."]}